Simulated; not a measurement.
{"formula": "DyWB4", "space_group": "Pbam", "property": "infrared spectrum", "method": {"name": "r²SCAN, from the harmonic vibrations at Γ and the Born charges", "program": "our DFT code", "known_error": "In our tests of r²SCAN on 200 measured infrared and Raman lines of 41 crystals, half of the frequencies were within 1.6% and nine in ten within 7%, soft ones worst, but no intensity was compared with a measurement; none of those tests used our PAW files with 4f in the core."}, "notes": ["By symmetry, the optical modes are 12Ag + 12B1g + 6B2g + 6B3g, seen in Raman spectra alone; 5B1u + 11B2u + 11B3u, seen in infrared spectra alone; and 6Au, seen in neither.", "Only a few kinds of bond are examined in naming a mode's motion, so it may also stretch others.", "The lines are at their harmonic, transverse frequencies. Stability away from Γ wasn't calculated. Intensities are areas, averaged over directions and for a mole of the formula as it's written. A relative one has the largest as 100, and is null where symmetry forbids the line. Brackets give the direction of the field that is absorbed. Only the main shares of the kinetic energy are given.", "The values leave out spin–orbit coupling.", "The remaining notes are on the crystal's structure and ground state.", "Dy is calculated as trivalent, with its 4f electrons held in the core, so their moment and levels are left out. Its PAW file is pslibrary's, regenerated with an added f projector that was set by agreement with VASP.", "In an intermetallic compound, boride, carbide or silicide of a transition metal, the gap in r²SCAN can be too wide as well as too narrow.", "The ground state's values with spin–orbit coupling are our DFT code's without it, plus the changes that VASP finds in r²SCAN, since our DFT code can't add it with our PAW files that hold 4f electrons in the core."], "caution": "Some of these results are doubtful; see the notes after them.", "values": {"infrared_active_lines": 27, "strongest_line_cm-1": null}, "structure": {"cell": {"a": 6.021, "b": 11.636, "c": 3.617}, "sites": [["Dy", "4g", 0.1273, 0.1494, 0], ["W", "4g", 0.1299, 0.416, 0], ["B", "4h", 0.0239, 0.6931, 0.5], ["B", "4h", 0.1137, 0.5473, 0.5], ["B", "4h", 0.1339, 0.9681, 0.5], ["B", "4h", 0.2136, 0.8138, 0.5]], "relaxed_in": "r²SCAN", "starting_structure": "a calculated one from the Materials Project"}, "ground_state": {"method": "r²SCAN", "program": "our DFT code", "energy_above_hull_meV_per_atom": 0, "magnetic_order_without_4f_moments": "none"}, "notes_on_the_results": {"notes": ["In r²SCAN the gap is only 0.26 eV, under the 0.3 eV that we ask of an infrared spectrum. So the spectrum's numbers are only as calculated, and none but the number of lines counts as a value.", "The second strongest line, at 176 cm⁻¹, is 96% as strong as the strongest, so a small error could make them change places.", "The Born charges, as means over directions and each element's atoms, are 4.00 for Dy, −3.60 for W and −0.10 for B. A line's dipole needn't follow from the mean Born charges, since their principal values run from 3.21 to 4.99 for Dy, from −5.39 to −2.58 for W and from −1.57 to 0.74 for B."]}, "run_times": {"this_property": ["Our DFT code, r²SCAN DFPT Γ-point phonons, permittivity and Born charges with their ground state (24 atoms, 162 k-points, 400-point k-mesh for the field's response in a reduced basis): 23 min on 16 vCPUs (Intel Xeon).", "Our DFT code, r²SCAN DFPT permittivity and Born charges with their ground state (24 atoms, 616 k-points, 9,504-point k-mesh for the field's response in a reduced basis): 13 min on 32 vCPUs (AMD EPYC).", "Together these used 13 vCPU-hours."]}}